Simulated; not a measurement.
{"material": "Cd(0001) on C(001) (diamond structure)", "family": "metal films on covalent crystals", "design": {"metal": "Cd(0001)", "substrate": "diamond(001)"}, "interface": "Cd(0001) on C(001) (diamond structure)", "metal_structure": "hcp", "model": "A clean film on a clean face, at 0 K. It is strained to a common cell with at least six of its atoms to a layer, and never to a smaller one or a multiple of that, even where the two lattices match, so it usually meets the face at many different sites. The work of adhesion is the work to part them, or twice the metal's surface energy if that is less. The contact angle follows from it by the Young–Dupré equation.", "method": "r²SCAN+rVV10 with PAW at 450 eV, in the DFT code. The learned potential PET-MAD searched for the face's reconstruction and the film's placing, and DFT relaxed the lowest that it found, with the ceramic's lower half held and the film's outer layers rigid. There is no dipole correction. Each material's crystal and surface energy, and an insulator's band edges, were calculated once beforehand, and aren't among this design's timed runs.", "check_against_measurements": {"summary": "This method failed its check. The work of adhesion was compared with published wetting, mostly read at second hand. Nearly all is of liquid drops, whose works were divided by 0.78, the median ratio of the liquids' measured tensions to the calculated surface energies. On 27 pairs, changes were 0.65 J/m² off, where 0.45 was allowed and predicting none gives 0.61, and the values were 0.7 J/m² too high on average, perhaps because the measured faces were oxidised. Changes of metal on one crystal were 0.44 off, against 0.70, and changes of crystal 0.92, against 0.36. The angle was not scored, and the height and the barrier are unchecked. Only six of the listed crystals were compared, and no film of Sb, Bi or a compound.", "properties": {}}, "known_limit": "The work to part is the strained film's, while the metal's surface energy is the unstrained one. The contact angle, the cap on the work of adhesion and any interface energy therefore mix the two, and may be biased where the strain changes the film's area by over 5%, as it does in this cell. The size of that bias wasn't calculated.", "work_of_adhesion_J_per_m2": 0.92, "work_to_part_J_per_m2": 1.55, "work_to_part_before_sides_relax_J_per_m2": 2.6, "work_to_part_by_PET_MAD_J_per_m2": 0.73, "given_back_as_sides_relax_J_per_m2": {"film": 0.09, "ceramic": 0.96}, "contact_angle_degrees": 0, "metal_surface_energy_J_per_m2": 0.46, "ceramic_surface_energy_mean_of_both_faces_J_per_m2": 5.57, "first_layer_above_highest_ceramic_atom_angstrom": 2.12, "first_layer_to_nearest_ceramic_atom": {"Cd–C": {"least_angstrom": 2.29, "mean_angstrom": 2.33, "film_atoms": 7, "film_atoms_near_the_least": 7, "near_means_within_angstrom": 0.35}}, "in_the_top_angstrom_of_a_cell_of_the_bare_face": "4 C", "area_angstrom2": 50.6, "film_principal_strains": [-0.0215, -0.0315], "angle_as_laid_between_film_shortest_in_plane_bond_and_face_shortest_repeat_degrees": 29.7, "k_mesh": [5, 3, 1], "electron_barrier_with_HSE06_edges_eV": 4.25, "ceramic_HSE06_gap_on_its_mesh_eV": 5.34, "barrier_range_over_the_middle_atoms_eV": 0.38, "barrier_definition": "The bulk's HSE06 conduction edge, lined up on the electrostatic potential at the slab's middle atoms, less the slab's r²SCAN+rVV10 Fermi level. The range is the span of those atoms' line-ups. That span is between single sites of a thin, relaxed slab, and isn't the mean's error. In 173 test designs the innermost atoms alone moved the mean by at most about 0.25 eV.", "bulk_HSE06_and_r2SCAN_edges_seconds_on_16_CPUs": 7, "structure_relaxed_by_PET_MAD": {"cell_angstrom": [[0.0, 5.032, 0.0], [-10.064, -2.516, 0.0], [0.0, 0.0, 29.913]], "elements": ["C", "C", "C", "C", "C", "C", "C", "C", "C", "C", "C", "C", "C", "C", "C", "C", "C", "C", "C", "C", "C", "C", "C", "C", "C", "C", "C", "C", "C", "C", "C", "C", "C", "C", "C", "C", "C", "C", "C", "C", "C", "C", "C", "C", "C", "C", "C", "C", "C", "C", "C", "C", "C", "C", "C", "C", "C", "C", "C", "C", "C", "C", "C", "C", "C", "C", "C", "C", "C", "C", "C", "C", "C", "C", "C", "C", "C", "C", "C", "C", "Cd", "Cd", "Cd", "Cd", "Cd", "Cd", "Cd", "Cd", "Cd", "Cd", "Cd", "Cd", "Cd", "Cd", "Cd", "Cd", "Cd", "Cd", "Cd", "Cd", "Cd", "Cd", "Cd", "Cd", "Cd", "Cd", "Cd", "Cd"], "positions_angstrom": [[-4.344, 1.26, 5.5], [-4.344, 3.776, 5.5], [-9.376, -1.256, 5.5], [-9.376, 1.26, 5.5], [-0.688, 1.26, 5.5], [-0.688, 3.776, 5.5], [-5.72, -1.256, 5.5], [-5.72, 1.26, 5.5], [-3.866, 0.002, 6.179], [-3.866, 2.517, 6.179], [-8.898, 2.517, 6.179], [-8.898, 0.002, 6.179], [-1.166, 0.002, 6.179], [-1.166, 2.518, 6.179], [-6.198, 2.518, 6.179], [-6.198, 0.002, 6.179], [-5.032, 0.001, 7.237], [-5.032, 2.517, 7.237], [-0.0, 0.001, 7.237], [-0.0, 2.517, 7.237], [-2.516, 0.001, 6.983], [-2.516, 2.517, 6.983], [-7.548, 2.517, 6.983], [-7.548, 0.001, 6.983], [-2.516, 1.259, 7.928], [-2.516, 3.775, 7.928], [-7.548, -1.257, 7.928], [-7.548, 1.259, 7.928], [-5.032, 1.259, 8.072], [-5.032, -1.257, 8.072], [-0.0, 1.259, 8.072], [-0.0, 3.775, 8.072], [-3.774, 1.258, 8.896], [-3.774, 3.774, 8.896], [-8.806, -1.258, 8.896], [-8.806, 1.258, 8.896], [-1.258, 1.258, 8.896], [-1.258, 3.774, 8.896], [-6.29, -1.258, 8.896], [-6.29, 1.258, 8.896], [-3.75, 0.0, 9.787], [-3.75, 2.516, 9.783], [-8.783, 2.516, 9.785], [-8.782, 0.0, 9.786], [-1.283, 0.0, 9.785], [-1.282, 2.516, 9.785], [-6.315, 2.516, 9.783], [-6.315, 0.0, 9.786], [-5.033, 0.001, 10.615], [-5.033, 2.517, 10.611], [-0.002, 0.001, 10.615], [0.0, 2.517, 10.615], [-2.515, 0.0, 10.742], [-2.518, 2.516, 10.737], [-7.547, 2.516, 10.738], [-7.55, 0.0, 10.742], [-2.516, 1.262, 11.671], [-2.516, 3.77, 11.67], [-7.55, -1.261, 11.671], [-7.55, 1.262, 11.671], [-5.033, -1.261, 11.453], [-5.033, 1.264, 11.454], [-0.001, 3.775, 11.456], [-0.001, 1.26, 11.456], [-3.87, 1.267, 12.48], [-3.87, 3.765, 12.48], [-8.905, -1.265, 12.479], [-8.905, 1.264, 12.479], [-1.164, 1.266, 12.48], [-1.164, 3.767, 12.479], [-6.198, -1.266, 12.481], [-6.198, 1.267, 12.482], [-4.29, -0.001, 13.208], [-4.261, 2.516, 13.257], [-9.319, 2.516, 13.252], [-9.268, -0.001, 13.24], [-0.802, -0.001, 13.24], [-0.752, 2.516, 13.256], [-5.809, 2.516, 13.259], [-5.778, -0.001, 13.21], [-10.857, -0.002, 15.648], [-9.309, 2.517, 15.632], [-13.662, -0.001, 15.511], [-12.293, 2.505, 15.122], [-16.563, -0.002, 15.509], [-15.113, 2.54, 15.792], [-17.93, -2.524, 15.136], [-12.211, 0.833, 18.8], [-10.814, 3.335, 18.22], [-15.103, 0.802, 18.204], [-13.66, -1.692, 18.706], [-17.994, 0.834, 18.8], [-16.548, -1.692, 18.727], [-9.321, 0.819, 18.184], [-10.796, -0.011, 21.628], [-9.359, 2.505, 21.628], [-13.672, -0.011, 21.628], [-12.234, 2.505, 21.628], [-16.547, -0.011, 21.628], [-15.109, 2.505, 21.628], [-17.985, -2.527, 21.628], [-12.234, 0.828, 24.413], [-10.796, 3.344, 24.413], [-15.109, 0.828, 24.413], [-13.672, -1.688, 24.413], [-17.985, 0.828, 24.413], [-16.547, -1.688, 24.413], [-9.358, 0.828, 24.413]]}, "structure_relaxed_by_DFT": {"cell_angstrom": [[0.0, 5.032, 0.0], [-10.064, -2.516, 0.0], [0.0, 0.0, 29.913]], "elements": ["C", "C", "C", "C", "C", "C", "C", "C", "C", "C", "C", "C", "C", "C", "C", "C", "C", "C", "C", "C", "C", "C", "C", "C", "C", "C", "C", "C", "C", "C", "C", "C", "C", "C", "C", "C", "C", "C", "C", "C", "C", "C", "C", "C", "C", "C", "C", "C", "C", "C", "C", "C", "C", "C", "C", "C", "C", "C", "C", "C", "C", "C", "C", "C", "C", "C", "C", "C", "C", "C", "C", "C", "C", "C", "C", "C", "C", "C", "C", "C", "Cd", "Cd", "Cd", "Cd", "Cd", "Cd", "Cd", "Cd", "Cd", "Cd", "Cd", "Cd", "Cd", "Cd", "Cd", "Cd", "Cd", "Cd", "Cd", "Cd", "Cd", "Cd", "Cd", "Cd", "Cd", "Cd", "Cd", "Cd"], "positions_angstrom": [[-4.344, 1.26, 5.5], [-4.344, 3.776, 5.5], [-9.376, -1.256, 5.5], [-9.376, 1.26, 5.5], [-0.688, 1.26, 5.5], [-0.688, 3.776, 5.5], [-5.72, -1.256, 5.5], [-5.72, 1.26, 5.5], [-3.866, 0.002, 6.179], [-3.866, 2.517, 6.179], [-8.898, 2.517, 6.179], [-8.898, 0.002, 6.179], [-1.166, 0.002, 6.179], [-1.166, 2.518, 6.179], [-6.198, 2.518, 6.179], [-6.198, 0.002, 6.179], [-5.032, 0.001, 7.237], [-5.032, 2.517, 7.237], [-0.0, 0.001, 7.237], [-0.0, 2.517, 7.237], [-2.516, 0.001, 6.983], [-2.516, 2.517, 6.983], [-7.548, 2.517, 6.983], [-7.548, 0.001, 6.983], [-2.516, 1.259, 7.928], [-2.516, 3.775, 7.928], [-7.548, -1.257, 7.928], [-7.548, 1.259, 7.928], [-5.032, 1.259, 8.072], [-5.032, -1.257, 8.072], [-0.0, 1.259, 8.072], [-0.0, 3.775, 8.072], [-3.774, 1.258, 8.896], [-3.774, 3.774, 8.896], [-8.806, -1.258, 8.896], [-8.806, 1.258, 8.896], [-1.258, 1.258, 8.896], [-1.258, 3.774, 8.896], [-6.29, -1.258, 8.896], [-6.29, 1.258, 8.896], [-3.75, 0.0, 9.787], [-3.75, 2.516, 9.784], [-8.782, 2.516, 9.783], [-8.781, 0.0, 9.784], [-1.283, 0.0, 9.784], [-1.283, 2.516, 9.783], [-6.314, 2.516, 9.784], [-6.314, 0.0, 9.787], [-5.032, -0.0, 10.624], [-5.032, 2.516, 10.618], [-0.002, 0.0, 10.614], [0.001, 2.516, 10.614], [-2.516, 0.0, 10.739], [-2.518, 2.516, 10.735], [-7.546, 2.516, 10.736], [-7.548, -0.0, 10.739], [-2.516, 1.262, 11.667], [-2.516, 3.77, 11.667], [-7.548, -1.262, 11.667], [-7.549, 1.262, 11.667], [-5.032, -1.263, 11.467], [-5.032, 1.262, 11.468], [-0.0, 3.774, 11.456], [-0.0, 1.258, 11.457], [-3.858, 1.265, 12.483], [-3.858, 3.766, 12.481], [-8.893, -1.264, 12.47], [-8.894, 1.264, 12.469], [-1.172, 1.264, 12.469], [-1.172, 3.767, 12.469], [-6.207, -1.266, 12.481], [-6.207, 1.265, 12.483], [-4.244, -0.001, 13.228], [-4.231, 2.516, 13.272], [-9.295, 2.516, 13.248], [-9.254, -0.0, 13.228], [-0.812, 0.0, 13.227], [-0.771, 2.517, 13.248], [-5.834, 2.516, 13.272], [-5.82, -0.001, 13.228], [-10.815, 0.018, 15.567], [-9.325, 2.531, 15.567], [-13.638, 0.008, 15.486], [-12.313, 2.53, 15.014], [-16.567, 0.008, 15.482], [-15.103, 2.52, 15.583], [-17.89, -2.502, 15.021], [-12.231, 0.863, 18.408], [-10.804, 3.353, 18.1], [-15.106, 0.858, 18.16], [-13.654, -1.653, 18.212], [-17.982, 0.864, 18.391], [-16.558, -1.652, 18.232], [-9.348, 0.838, 18.115], [-10.798, 0.028, 21.12], [-9.36, 2.544, 21.12], [-13.673, 0.028, 21.12], [-12.236, 2.544, 21.12], [-16.548, 0.028, 21.12], [-15.111, 2.544, 21.12], [-17.986, -2.488, 21.12], [-12.236, 0.866, 23.906], [-10.798, 3.382, 23.906], [-15.111, 0.866, 23.906], [-13.673, -1.649, 23.906], [-17.986, 0.866, 23.906], [-16.548, -1.649, 23.906], [-9.36, 0.866, 23.906]]}, "work_of_adhesion_is_capped": "The calculated work to part is larger than the metal's own work of cohesion, so the work of adhesion is the latter. The work to part is the interface's, and a margin of under about 0.1 J/m² doesn't settle which would break first.", "run_times": ["search of a film's placings with PET-MAD (108 atoms): 80 s on 16 vCPUs (Intel Xeon).", "r²SCAN+rVV10 relaxation of a slab, 5 runs (28 to 108 atoms): 87 to 557 s each on 16 vCPUs (Intel Xeon).", "r²SCAN+rVV10 levels of a slab (108 atoms): 96 s on 16 vCPUs (Intel Xeon)."]}